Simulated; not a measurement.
{"step": "Rh(acac)(cod)* + O* → Rh(CH3C(O)CHC(CH2)O)(cod)* + OH*", "abbreviations": {"acac": "acetylacetonate, C5H7O2", "cod": "1,5-cyclooctadiene, C8H12"}, "face": "Rh(100)", "about": "Part of a network of reactions for the thermal atomic layer deposition of Rh on itself. The slab was cut from the crystal at rev-vdW-DF2's lattice (a = 3.811 Å), and is 7.6 Å thick, with its lowest 60% of atoms held. In rev-vdW-DF2 its surface energy is 14% above that of the lowest face that was tried, (111). In rev-vdW-DF2's tests of this slab with Cl, CO and an adatom, a finer k-mesh than the energies' moved an energy of adsorption by up to 0.01 eV (0.6%), a wider cell (where the site was the same) by 0.007 eV (0.4%), and more held layers by 0.02 eV (1.1%), where the percentages are of those energies' mean size.", "method": "Plane-wave PAW DFT in our DFT code. rev-vdW-DF2 made the structures and vibrations, from starts that learned potentials proposed, and r²SCAN+rVV10, optB88-vdW and RPBE are single points on those structures. optB88-vdW is close kin to rev-vdW-DF2, so their agreement shows little, and RPBE has no dispersion, so it binds large fragments too weakly. A star marks what is adsorbed. Each fragment is alone in its cell on a clean face, where a film that grows is crowded and rough. Energies are electronic, with no zero-point energy unless they say so. The slab is Rh125, with its lowest 75 atoms held, in a cell of 1.82 nm² by 27.5 Å, with a dipole correction. Its k-mesh is 2×2 shifted for structures and 3×3 shifted for energies, which are extrapolated from a Gaussian smearing of 0.2 eV. Each energy had a search for lower electronic states. rev-vdW-DF2's also tested for a magnet, and the other methods have spin only where it found one. Wavenumbers are with the slab held still, so by the reduced mass the stretch of a bond to one of its atoms is too low, by up to about half where that atom is much the lighter. Reactants and products are each at their lowest found, and apart, from runs that aren't among those timed here. For a metal complex that any cycle doses, a whole silane, H2, O2, O3 and N2O, that is only among the forms in which it lands from the gas. Atoms count as bonded within 1.22 times the sum of their covalent radii plus 0.1 Å, and hollows of different stacking aren't told apart.", "search": "The learned potential PET-MAD began 18 scans and 40 guesses with the bonds half made, and refined the lowest, which it also tried at 24 other places. Another learned potential climbed from 32 copies of the lowest tops. DFT tried 2 of the lowest paths, and a lower one may exist. Moves between sites and conformers are taken to be faster than the step. One calculator jumped between all these structures, which is the likely cause of any warning on its trajectory's energy.", "known_errors": ["Against 15 barriers of small molecules on Ru, Rh, Ir and NiAl, derived from measurements (three are those of functionals that match molecular beams, one of them RPBE), the mean absolute error was 0.41 eV (46% of the mean size) in rev-vdW-DF2, 0.50 (55%) in r²SCAN+rVV10, 0.35 (39%) in optB88-vdW and 0.16 (18%) in RPBE. On average rev-vdW-DF2 put the 7 from the gas 0.56 eV (77%) too low, the 5 splittings on the surface 0.29 eV (31%) too low and the 3 recombinations 0.28 eV (22%) too high. In rev-vdW-DF2, 29 differences between them of over 0.2 eV (0.87 on average) were 58% off, and 86% had the right sign. So rev-vdW-DF2 missed our pass mark (0.2 eV and 25%, with differences under 50% off and 85% right in sign). RPBE met it. Trends between faces are barely tested. No measured case had a halogen, a precursor or a large ligand, or was on Mo or a silicide.", "In all 26 whole reactions that were checked against tabulated enthalpies (of metal halides, carbonyls and RuO₄), all four methods put the way from the gaseous precursor to the film too far uphill, by a mean 1.6 to 1.9 eV a molecule (47% to 57% of the mean size). Their spread doesn't show this error, and how it's shared among the steps is unknown.", "A random 162 steps were searched again on PET-MAD alone, about three times as hard and from another seed. In rev-vdW-DF2 its top was over 0.1 eV lower (about 14% of a typical barrier) in 24, and that much higher in 11. Only 10 of the lower ones were converged saddles that lead to the products, and those were at most 0.5 eV lower.", "As a test of the program alone, VASP made r²SCAN+rVV10 single points on the same structures for 1099 steps of smaller fragments without spin. Its barriers differed from our DFT code's by a mean 0.004 eV (0.6% of their mean size), and by at most 0.03."], "outcome": "The top is a saddle that was converged on DFT's forces, with a negative curvature along its mode. DFT relaxations from its two sides gave the structures before and after it. Those could stop at 0.05 eV/Å, so either may be a shelf and no true minimum.", "top_above_the_reactants_eV": {"rev-vdW-DF2": 0.96, "r²SCAN+rVV10": 1.0, "optB88-vdW": 1.01, "RPBE": 1.03, "range": "0.07 eV, 7% of their mean size (0.05 eV without RPBE)"}, "reaction_energy_eV": {"rev-vdW-DF2": -0.33, "r²SCAN+rVV10": -0.32, "optB88-vdW": -0.35, "RPBE": -0.5, "range": "0.18 eV, 48% of their mean size (0.03 eV without RPBE)", "signs": "agree"}, "rates": {"about": "By transition-state theory, at kT/h over the highest in free energy of the top and the two sides, with no tunnelling, diffusion or count of equivalent paths. Where two fragments meet, a constant is per site, and is to be multiplied by both coverages. The adsorbate's atoms vibrate harmonically on a rigid slab, with imaginary modes and those under 50 cm⁻¹ raised to that, which understates the entropy of what is loosely bound.", "°C": [200, 300, 400], "forward": {"rev-vdW-DF2_zero_point_change_to_the_top_eV": -0.13, "rev-vdW-DF2_prefactor_over_the_top_at_300_°C_per_s": "2.4e+12", "log10_rate_constant_per_s": {"rev-vdW-DF2": [3.5, 5.1, 6.2], "r²SCAN+rVV10": [3.1, 4.7, 5.9], "optB88-vdW": [2.9, 4.6, 5.8], "RPBE": [2.8, 4.4, 5.6], "range": [0.7, 0.7, 0.6], "range_without_RPBE": [0.6, 0.5, 0.4]}}, "backward": {"rev-vdW-DF2_zero_point_change_to_the_top_eV": -0.12, "rev-vdW-DF2_prefactor_over_the_top_at_300_°C_per_s": "1.4e+12", "log10_rate_constant_per_s": {"rev-vdW-DF2": [-0.3, 1.9, 3.4], "r²SCAN+rVV10": [-0.6, 1.6, 3.1], "optB88-vdW": [-1.0, 1.3, 2.9], "RPBE": [-2.9, -0.3, 1.6], "range": [2.6, 2.2, 1.8], "range_without_RPBE": [0.7, 0.6, 0.5]}}}, "in_rev-vdW-DF2": {"apart": {"Rh(acac)(cod)*": "Rh to 4 Rh; C to 1 Rh (×3); O to 1 Rh (×2); C to 2 Rh; H to 1 Rh", "O*": "O to 4 Rh", "Rh(CH3C(O)CHC(CH2)O)(cod)*": "Rh to 4 Rh; C to 1 Rh (×2); O to 1 Rh (×2); C to 2 Rh", "OH*": "O to 2 Rh"}, "along_the_path": {"before": {"eV_against_the_top_on_the_structures_mesh": -0.9, "parting_C2–H5_Å": 1.1, "forming_H5–O36_Å": 2.45, "bonded": "Rh to 4 Rh; C to 1 Rh (×3); O to 1 Rh (×2); C to 2 Rh; H to 1 Rh; O to 2 Rh"}, "top": {"eV_against_the_top_on_the_structures_mesh": 0.0, "parting_C2–H5_Å": 1.37, "forming_H5–O36_Å": 1.35, "bonded": "Rh to 4 Rh; C to 1 Rh (×5); O to 1 Rh (×2); H to 1 Rh; O to 2 Rh"}, "after": {"eV_against_the_top_on_the_structures_mesh": -0.92, "parting_C2–H5_Å": 2.54, "forming_H5–O36_Å": 0.98, "bonded": "Rh to 4 Rh; C to 1 Rh (×5); O to 1 Rh (×2); H to 1 Rh; O to 2 Rh"}}, "at_the_top": {"bonds_to_the_slab_Å": {"Rh1–Rh(s)": [2.76, 2.92, 2.92, 3.1], "C2–Rh(s)": [2.41], "C6–Rh(s)": [2.11], "O7–Rh(s)": [2.08], "C8–Rh(s)": [2.28], "C10–Rh(s)": [2.18], "O15–Rh(s)": [2.06], "C16–Rh(s)": [2.48], "H17–Rh(s)": [1.94], "O36–Rh(s)": [1.96, 1.98]}, "own_bonds_Å": {"C2–H5": 1.37, "C2–C6": 1.48, "Rh1–O7": 2.15, "C6–O7": 1.36, "C6–C8": 1.46, "C8–C10": 1.44, "C10–C11": 1.51, "Rh1–O15": 2.32, "C10–O15": 1.35, "Rh1–C16": 2.18, "C16–H17": 1.14, "Rh1–C18": 2.11, "C16–C18": 1.42, "C18–C20": 1.51, "C20–C23": 1.53, "Rh1–C26": 2.15, "C23–C26": 1.52, "Rh1–C28": 2.12, "C26–C28": 1.42, "C28–C30": 1.51, "C16–C33": 1.52, "C30–C33": 1.54}, "bader_charge_e": -1.01, "bader_charges_e": {"Rh1": 0.55, "C2": -0.21, "C6": 0.5, "O7": -1.01, "C8": -0.1, "C10": 0.54, "C11": 0.02, "O15": -1.02, "C16": -0.15, "C18": -0.05, "C20": 0.06, "C23": 0.06, "C26": -0.08, "C28": -0.07, "C30": 0.04, "C33": 0.05, "O36": -0.84}, "work_function_eV": {"clean": 5.37, "with_it": 4.25}, "d_band_centre_of_the_bonded_atoms_when_clean_eV": -1.69, "largest_move_of_a_slab_atom_Å": 0.16, "wavenumbers_cm-1": "1527i 45 50 60 69 82 90 122 149 168 173 192 195 219 225 234 240 260 286 312 317 339 353 355 365 382 394 400 450 471 484 489 510 544 550 564 589 632 655 682 775 786 796 815 821 844 850 858 869 873 909 947 951 959 979 986 988 992 1031 1065 1089 1098 1133 1148 1162 1179 1186 1204 1207 1217 1237 1258 1277 1285 1300 1316 1319 1324 1340 1349 1390 1396 1397 1405 1411 1420 1421 1431 1441 1456 2402 2840 2871 2884 2895 2908 2923 2930 2943 2951 2958 2991 2997 2998 3024 3031 3039 3053", "structure_Å": "Rh1 0.00 0.00 2.24; C2 -3.83 -2.36 2.37; H3 -4.49 -2.18 3.24; H4 -3.23 -3.27 2.50; H5 -4.99 -2.62 1.70; C6 -3.00 -1.18 2.04; O7 -1.65 -1.36 2.04; C8 -3.65 0.13 2.12; H9 -4.66 0.09 2.52; C10 -3.03 1.43 2.15; C11 -3.67 2.54 2.95; H12 -3.28 2.53 3.98; H13 -3.42 3.52 2.51; H14 -4.77 2.44 2.98; O15 -1.69 1.57 2.02; C16 1.87 1.07 2.55; H17 2.29 1.81 1.78; C18 0.80 1.66 3.27; H19 0.35 2.55 2.80; C20 0.53 1.54 4.75; H21 -0.50 1.89 4.93; H22 1.19 2.24 5.31; C23 0.67 0.10 5.26; H24 0.08 -0.03 6.17; H25 1.72 -0.12 5.53; C26 0.20 -0.88 4.20; H27 -0.76 -1.38 4.39; C28 1.08 -1.51 3.27; H29 0.76 -2.47 2.86; C30 2.57 -1.28 3.26; H31 2.98 -1.80 2.38; H32 3.04 -1.76 4.14; C33 2.96 0.21 3.18; H34 3.87 0.31 2.57; H35 3.20 0.62 4.17; O36 -6.29 -2.84 1.46; Rh(s) 1.55 -1.51 0.03; Rh(s) 1.57 1.18 0.09; Rh(s) -1.12 -1.54 0.04; Rh(s) -1.13 1.26 0.06; Rh(s) -3.82 -1.48 0.12; Rh(s) -3.87 1.25 0.14; Rh(s) -6.53 -4.24 0.10; Rh(s) -6.57 -1.45 0.08"}}, "notes": ["Whatever has over nine atoms other than H is in a wider cell than the rest. Each energy is taken against its own cell's clean slab."], "doubts": ["Some of these results are doubtful; see the notes after them."], "notes_on_the_results": {"doubts": ["Rh(CH3C(O)CHC(CH2)O)(cod)* is 0.20 eV higher in rev-vdW-DF2 in the lowest pose found with no bond past the usual limit."]}, "run_times": ["a search for a fragment's poses with the learned potential PET-MAD (160 atoms): 2,847 s on 16 vCPUs (AMD EPYC).", "a search for a step's saddles with the learned potential PET-MAD (161 atoms): 5,241 s on 16 vCPUs (Intel Xeon).", "rev-vdW-DF2 search for a saddle and its ends in our DFT code, with the learned potential PET-MAD choosing the steps (161 atoms): 3,049 s on 16 vCPUs (AMD EPYC).", "rev-vdW-DF2 relaxation of a slab in our DFT code (125 atoms): 209 s on 16 vCPUs (Intel Xeon).", "a run of our DFT code that needed more memory, 2 runs (125 to 161 atoms): 536 to 1,071 s each on 16 vCPUs (Intel Xeon).", "rev-vdW-DF2 single point on a slab in our DFT code, with a search for lower electronic states, 2 runs (125 to 161 atoms): 556 to 957 s each on 32 vCPUs (AMD EPYC, Intel Xeon).", "r²SCAN+rVV10 single point on a slab in our DFT code, with a search for lower electronic states, 2 runs (125 to 161 atoms): 551 to 1,950 s each on 16 vCPUs (Intel Xeon).", "optB88-vdW single point on a slab in our DFT code, with a search for lower electronic states, 2 runs (125 to 161 atoms): 206 to 224 s each on 16 vCPUs (AMD EPYC).", "RPBE single point on a slab in our DFT code, with a search for lower electronic states, 2 runs (125 to 161 atoms): 101 to 190 s each on 16 vCPUs (AMD EPYC, Intel Xeon).", "rev-vdW-DF2 single point on a slab in our DFT code, with a search for lower electronic states (125 atoms): 273 s on 16 vCPUs (Intel Xeon).", "searches for saddles and their ends with a learned potential, and not DFT (161 atoms): 17 s on one shared H100.", "rev-vdW-DF2 force constants of an adsorbate by finite differences in our DFT code, 6 runs (161 atoms): 1,703 to 3,413 s each on 16 vCPUs (AMD EPYC, Intel Xeon)."]}